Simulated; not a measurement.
{"formula": "Sm2Mn3Sb4S12", "space_group": "P-1", "property": "relaxed structure and ground state", "method": {"name": "r²SCAN+D4", "program": "our DFT code", "in_general": "The crystal is relaxed with density functional theory in our DFT code, a plane-wave PAW code, using r²SCAN+D4, with spin. That is r²SCAN, a meta-GGA functional, with the D4 correction for dispersion forces. DFT starts from a learned potential's guess (PET-MAD or PET-OMat) where that lies near the starting structure, and from the starting structure too where the guess goes far. A few collinear magnetic orders are tried wherever a moment survives, and the relaxation keeps the starting symmetry unless such an order lowers it. All this is at 0 K, for perfectly ordered crystals, without zero-point energy, spin–orbit coupling or a Hubbard U. D4 adds an attraction between pairs of atoms, whose strength goes by their elements, their numbers of neighbours and their estimated charges, and a term for triples. For many elements the pairs' strength can change abruptly with the number of neighbours, which put steps of up to 40 meV per atom in the energies of their measured crystals as we scaled the cells. Such steps turned up with Be, Na, Mg, K, Ca, Cr, Mn, Fe, Co, Ni, Rb, Sr, Tc, Ru, Pd, In, Sn, Cs, Ba, Eu, Re, Os, Tl and Pb, though seldom with some of them. Smaller ones, of up to about 7 meV per atom, also turned up with some of the other elements, most often Mo and W.", "caveats": ["Sm's empty 4f level may really lie below the conduction band, and narrow the gap.", "Holding 4f in the core leaves false steps in formation energy. Beyond La's own error against measurement, our sesquioxides in plain r²SCAN are bound too weakly by 0.4 eV for each Pr, 0.25 for Nd and 0.1 for Sm, and too strongly by up to 0.1 for Tb to Er and 0.2 for Tm.", "The steps are smaller in alloys. The energy above competing phases mostly cancels these steps. A frozen 4f shell overstates the lanthanides' contraction. In our r²SCAN tests against measured cells, insulators' volumes were typically 2% too large with Pr or Nd and 1 to 2% too small with Dy to Tm, against 0.5% too large with Y, La or Lu.", "Our PAW files hold the 4f electrons of Sm in the core, as those of a trivalent ion, so its 4f moments and levels are left out unless a method treats that shell by name."]}, "notes": ["Sm is calculated as trivalent, with its 4f electrons held in the core, so their moment and levels are left out. Its PAW file is pslibrary's, regenerated by Quantum ESPRESSO 7.5's atomic code with an added f projector that was set by agreement with VASP.", "Holding 4f in the core leaves false steps in formation energy. Beyond La's own error against measurement, our sesquioxides in plain r²SCAN are bound too weakly by 0.4 eV for each Pr, 0.25 for Nd and 0.1 for Sm, and too strongly by up to 0.1 for Tb to Er and 0.2 for Tm. Gd's and Lu's, with 4f in the valence, are 0.15 and 0.2 too weak on that scale. The steps are smaller in alloys. The energy above competing phases mostly cancels these steps. A frozen 4f shell overstates the lanthanides' contraction. In our r²SCAN tests against measured cells, insulators' volumes were typically 2% too large with Pr or Nd and 1 to 2% too small with Dy to Tm, against 0.5% too large with Y, La or Lu. Sm's empty 4f level may really lie below the conduction band, and narrow the gap.", "The dispersion term of r²SCAN+D4 can change abruptly with an atom's number of neighbours. As we scaled measured crystals' cells, this put steps of up to 36 meV per atom in the energies of some with Mn. We didn't check this crystal or its elements' references for such a step. One could make its cell and energy wrong."], "values": {"volume_Å3_per_atom": 21.67, "density_g_per_cm3": 4.88, "band_gap_eV": 1.11, "least_direct_gap_eV": 1.36, "magnetic_order_without_4f_moments": "antiferromagnetic", "net_spin_moment_without_4f_moments_μB_per_formula_unit": 0.0, "largest_atomic_spin_moment_without_4f_moments_μB": 4.22}, "structure": {"cell": {"a": 3.855, "b": 10.127, "c": 12.064, "alpha": 93.5, "beta": 98.82, "gamma": 100.83}, "sites": [["Sm", "2i", 0.1078, 0.3444, 0.8618], ["Mn", "1a", 0, 0, 0], ["Mn", "2i", 0.2109, 0.9898, 0.3813], ["Sb", "2i", 0.2813, 0.7347, 0.818], ["Sb", "2i", 0.4687, 0.3354, 0.5491], ["S", "2i", 0.0726, 0.4714, 0.6517], ["S", "2i", 0.1377, 0.0844, 0.1968], ["S", "2i", 0.1926, 0.861, 0.5463], ["S", "2i", 0.2702, 0.4431, 0.1022], ["S", "2i", 0.4196, 0.8188, 0.024], ["S", "2i", 0.4646, 0.1952, 0.7101]], "relaxed_in": "r²SCAN+D4", "starting_structure": "a measured one from the Crystallography Open Database", "before_relaxation": {"space_group": "C2/m", "cell": {"a": 19.878, "b": 3.903, "c": 14.875, "beta": 126.63}, "sites": [["Sm", "4i", 0.24, 0, 0.1333], ["Mn", "2a", 0, 0, 0], ["Mn", "4i", 0.1987, 0, 0.3779], ["Sb", "4i", 0.1056, 0, 0.551], ["Sb", "4i", 0.4627, 0, 0.1893], ["S", "4i", 0.0561, 0, 0.1966], ["S", "4i", 0.1702, 0, 0.8946], ["S", "4i", 0.2549, 0, 0.7081], ["S", "4i", 0.348, 0, 0.5503], ["S", "4i", 0.3959, 0, 0.9754], ["S", "4i", 0.4107, 0, 0.346]]}}, "measured": ["Measured at an unlisted temperature, in space group C2/m: a = 19.878 Å, b = 3.903 Å, c = 14.875 Å and β = 126.63° (Zhao et al., Inorganic Chemistry, 2010; COD 4316011). The relaxed volume is 1.7% smaller. The relaxed crystal is less symmetric than the measured one: its cell's shape differs by strains of up to 0.8%, and its atoms are displaced by up to 0.14 Å."], "notes_on_the_results": {"notes": ["Relaxed Sm₂Mn₃Sb₄S₁₂: space group P-1, 21 atoms in the primitive cell, 21.67 Å³ per atom, 4.88 g/cm³", "The crystal began in space group C2/m with 21 atoms in the primitive cell, and lost some of that symmetry.", "Neighbours: Sm has 8 S at 2.86 to 2.96 Å. Mn1 and Mn2 have 6 S at 2.42 to 2.92 Å [MnS₆ octahedron, uneven bonds, angles 84 to 99°]. Sb1 has 6 S at 2.52 to 3.14 Å [1 more S at 3.58 Å]. Sb2 has 5 S at 2.47 to 2.95 Å. S1 has 3 Sb (1 at 2.56, 1 at 2.63 and 1 at 3.14 Å) and 1 Sm at 2.91 Å. S2 has 2 Mn at 2.42 and 2.47 Å and 2 Sb at 2.65 and 2.66 Å. S3 has 3 Mn (1 at 2.45, 1 at 2.50 and 1 at 2.57 Å) and 2 Sb at 2.85 and 2.95 Å. S4 has 2 Sb at 2.83 and 2.84 Å and 3 Sm (2 at 2.86 and 1 at 2.94 Å). S5 and S6 have 1 Sb at 2.47 to 2.52 Å, 2 Mn at 2.67 to 2.92 Å and 2 Sm at 2.93 to 2.96 Å. The shortest Mn–Mn distance is 3.32 Å, Sb–Sb 3.58 Å, Mn–Sb 3.78 Å, Sm–Sm 3.85 Å, Sm–Mn 3.94 Å and Sm–Sb 3.97 Å.", "Formation energy: −1.057 eV per atom, from rhombohedral Sm (space group R-3m), antiferromagnetic δ-Mn (space group Im-3m, not its usual form), rhombohedral Sb (space group R-3m) and orthorhombic S₈ (space group Fddd).", "Magnetism: antiferromagnetic, with no net moment. Spins are opposed in all of the Mn2–Mn2 pairs at 3.32 Å and in none at 3.52 Å. The spins form alternating (102) layers, 2.9 Å apart. The moments within atomic spheres, whose radii are about 0.4 of each atom's shortest bond and so grow with it, are Mn1 ±4.22, Mn2 ±4.22 μB. Sm's 4f moment is left out, since its 4f electrons are held in the core.", "This is the lowest state found from 11 collinear starts. On the structure relaxed from parallel spins, rougher runs with fewer k-points give the states these energies in meV per Mn, by the share of pairs that are opposed: this order (half of Mn2–Mn2 at 3.50 Å, all of Mn1–Mn2 at 4.52 Å and half of Mn1–Mn1 at 10.15 Å), −31; all of Mn2–Mn2 at 3.50 Å, all of Mn1–Mn2 at 4.52 Å and all of Mn1–Mn1 at 10.15 Å, −26; all of Mn2–Mn2 at 3.50 Å, all of Mn1–Mn2 at 4.52 Å and none of Mn1–Mn1 at 10.15 Å, −26; parallel, 0. With each relaxed and with the full k-points, this state lies 38 meV per Mn below parallel spins. The list leaves out further states, from −19.8 up.", "Band gap (r²SCAN+D4): 1.11 eV, indirect. The least direct gap is 1.36 eV. That is in the zone of the magnetic cell, which is twice as large as the crystal's primitive cell and folds its bands."]}, "run_times": {"this_calculation": ["The learned potential PET-OMat, first guess at the structure, which DFT may not use (21 atoms): 16 s on 4 vCPUs (AMD EPYC).", "Our DFT code, r²SCAN+D4 single point (21 atoms, 24 k-points, spin-polarised): 45 s on 4 vCPUs (AMD EPYC).", "Our DFT code, r²SCAN+D4 single point, 16 runs (spin-polarised): from 8 s (21 atoms, 40 k-points, light settings) to 1.9 min (42 atoms, 48 k-points) on 16 vCPUs, summing to 6.8 min.", "Our DFT code, r²SCAN+D4 relaxation, 2 runs (spin-polarised): 28 s (21 atoms, 48 k-points, 6 steps) and 2.1 min (42 atoms, 12 k-points, 10 steps) on 16 vCPUs (AMD EPYC).", "Our DFT code, r²SCAN+D4 single point with band energies, 3 runs (42 atoms, 48 k-points, spin-polarised): from 69 s (bands at 44 k-points) to 2.6 min (bands at 68 k-points) on 16 vCPUs (AMD EPYC), summing to 6.1 min.", "Together these used 4.2 vCPU-hours."]}}